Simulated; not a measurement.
{"step": "Al(CH3)3* → Al(CH3)2* + CH3*", "covered_by": "O*, 7 in the cell, or 6.2 a nm²", "face": "Mo(110)", "about": "Part of a network of reactions for the thermal atomic layer deposition of Mo on itself. The slab was cut from the crystal at rev-vdW-DF2's lattice (a = 3.149 Å), and is 6.7 Å thick, with its lowest 50% of atoms held. In rev-vdW-DF2's tests of this slab with Cl, CO and an adatom, a finer k-mesh than the energies' moved an energy of adsorption by up to 0.03 eV (1.5%), a wider cell (where the site was the same) by 0.02 eV (0.8%), and more held layers by 0.02 eV (0.9%), where the percentages are of those energies' mean size. ", "method": "Plane-wave PAW DFT in our DFT code. rev-vdW-DF2 made the structures and vibrations, from starts that learned potentials proposed, and r²SCAN+rVV10, optB88-vdW and RPBE are single points on those structures. optB88-vdW is close kin to rev-vdW-DF2, so their agreement shows little. RPBE has no dispersion, so it binds large fragments too weakly, to the slab and to each other. A star marks what is adsorbed. Energies are electronic, with no zero-point energy unless they say so. PET-MAD ran with D3 dispersion. The slab is Mo64, with its lowest 32 atoms held, in a cell of 1.12 nm² by 25 Å, with a dipole correction. Its k-mesh is 2×2 shifted for structures and 3×3 for energies, which are extrapolated from a Gaussian smearing of 0.2 eV. Each energy had a search for lower electronic states. rev-vdW-DF2's also tested for a magnet, and the other methods have spin only where it found one. In a bond or a structure the slab's atoms are marked (s) and the layer's (l), and z is from the slab's highest atom under the layer alone. Atoms count as bonded within 1.22 times the sum of their covalent radii plus 0.1 Å, and hollows of different stacking aren't told apart. Wavenumbers are with the slab held still, so by the reduced mass the stretch of a bond to one of its atoms is too low, by up to about half where that atom is much the lighter. The layer is held still too, so the stretch of a heavy atom's bond to one of its light atoms can be several times too low. The layer's copies are spectators, and whatever the equation names is added to them. Every structure has that same count, which stay whole on the slab but are arranged anew, and its energy is taken against the layer alone, as its own search arranged it, which needn't be the lowest way. What is added can squeeze the spectators into the rest of a small cell, which can cost more than on a wide face at this coverage. Only a metal atom that is added, bare or in a complex, may bond to spectators, and not if one of its ligands is their like. Any other bond to one counts as another species, and so as another step. Whether such a layer would form, or last at a process's temperature, isn't tested here. Each reactant and product is at its lowest found, in a cell of its own with the whole layer. But Al(CH3)3* was sought by landing the free molecule, so a lower form may lie behind a barrier. A path may pass through such a form, and the values still count from the given one.", "the_layer_alone_in_rev-vdW-DF2": {"copies_by_their_bonds": {"O to 3 Mo": 7}}, "search": "The learned potential PET-MAD began 18 scans and 40 guesses with the bonds half made, tried tops in 64 further arrangements of the spectators, and refined the lowest. DFT tried 2 of its lowest paths, and a lower one may exist. Moves between sites, of the spectators too, are taken to be faster than the step.", "known_errors": ["Against 15 barriers of small molecules on Ru, Rh, Ir and NiAl, derived from measurements (three are those of functionals that match molecular beams, one of them RPBE), the mean absolute error was 0.41 eV (46% of the mean size) in rev-vdW-DF2, 0.50 (55%) in r²SCAN+rVV10, 0.35 (39%) in optB88-vdW and 0.16 (18%) in RPBE. On average rev-vdW-DF2 put the 7 from the gas 0.56 eV (77%) too low, the 5 splittings on the surface 0.29 eV (31%) too low and the 3 recombinations 0.28 eV (22%) too high. In rev-vdW-DF2, 29 differences between them of over 0.2 eV (0.87 on average) were 58% off, and 86% had the right sign. So rev-vdW-DF2 missed our pass mark (0.2 eV and 25%, with differences under 50% off and 85% right in sign). RPBE met it. Trends between faces are barely tested. No measured case had a halogen, a precursor or a large ligand, or was on Mo or a silicide.", "In all 26 whole reactions that were checked against tabulated enthalpies (of metal halides, carbonyls and RuO₄), all four methods put the way from the gaseous precursor to the film too far uphill, by a mean 1.6 to 1.9 eV a molecule (47% to 57% of the mean size). Their spread doesn't show this error, and how it's shared among the steps is unknown.", "That check is of clean faces. Among spectators only two values were checked, water's binding among O on Ru and CO's barrier to burning among O on Rh (with 0.44 of a layer, against the measured 0.5), and the mean absolute error was 0.18 eV (20% of the mean size) in rev-vdW-DF2, 0.33 (37%) in r²SCAN+rVV10, 0.18 (21%) in optB88-vdW and 0.27 (30%) in RPBE. These are too few for a pass.", "A lower arrangement may exist. A fragment that is no step's reactant has seldom had such a start.", "Of 161 random states and tops on covered faces, a search twice as long from another seed found one lower by over 0.1 eV for 29 (18%), by 1.12 eV at most, and only a higher one for 25. It found one for 1 of the 2 that had none.", "In 14 random cases with no spin in the narrower cells, VASP's r²SCAN+rVV10 gave the saddles' heights over their two ends within 0.008 eV of this program's on average (1.0% of their mean size), and 0.04 eV at worst."], "outcome": "The top is a saddle that was converged on DFT's forces, with a negative curvature along its mode. DFT relaxations from its two sides gave the structures before and after it. Those could stop at 0.05 eV/Å, so either may be a shelf and no true minimum.", "top_above_the_reactants_eV": {"covered": {"rev-vdW-DF2": 0.05, "r²SCAN+rVV10": 0.06, "optB88-vdW": 0.05, "RPBE": 0.05, "range": "0.01 eV, of values near zero (0.01 eV without RPBE)"}}, "top_above_the_free_molecule_eV": {"covered": {"rev-vdW-DF2": -1.32, "r²SCAN+rVV10": -1.55, "optB88-vdW": -1.22, "RPBE": 0.15, "range": "1.70 eV, 160% of their mean size (0.33 eV without RPBE)", "signs": "differ, but only by RPBE's"}}, "entrance": "PET-MAD pressed the molecule through the layer onto the slab and lifted it off in several ways, and DFT relaxed only the highest point of the lowest one or two, with the height of its centre held and springs that keep its bonds from stretching far, which can raise it. A point whose layer then moved by over 0.8 Å is passed over, so the easiest way in may be lower. It lay 3.6 Å from the slab, and at -0.41 eV against the free molecule in rev-vdW-DF2. So no clear barrier over the gas was seen, but the potential may hide one further in.", "rates": {"about": "By transition-state theory, at kT/h over the highest in free energy of the top and the two sides, with no tunnelling, diffusion or count of equivalent paths. Where two fragments meet, a constant is per site, and is to be multiplied by both coverages. The adsorbate's atoms vibrate harmonically on a rigid slab, with imaginary modes and those under 50 cm⁻¹ raised to that, which understates the entropy of what is loosely bound. They leave out the layer's own vibrations and the entropy of its arrangements. The products apart have no energy here, so no rise to them is counted.", "°C": [200, 300, 400], "forward": {"rev-vdW-DF2_zero_point_change_to_the_top_eV": -0.02, "rev-vdW-DF2_prefactor_over_the_top_at_300_°C_per_s": "6.2e+12", "log10_rate_constant_per_s": {"rev-vdW-DF2": [12.5, 12.5, 12.6], "r²SCAN+rVV10": [12.3, 12.4, 12.5], "optB88-vdW": [12.4, 12.5, 12.5], "RPBE": [12.4, 12.5, 12.6], "range": [0.2, 0.1, 0.1], "range_without_RPBE": [0.2, 0.1, 0.1]}}, "from_the_gas": {"about": "Of an ideal gas that is trapped at every collision, and then either leaves or takes this step, on 15 sites a nm². It assumes a free way to where the path begins, which may be a ready hole in the layer, so the real chance may be orders of magnitude lower.", "collisions_per_site_and_s_at_10_Pa": [9500.0, 8600.0, 8000.0], "log10_chance_per_collision_if_the_way_in_is_free": {"rev-vdW-DF2": [0.0, 0.0, 0.0], "r²SCAN+rVV10": [0.0, 0.0, 0.0], "optB88-vdW": [0.0, 0.0, 0.0], "RPBE": [-8.3, -7.9, -7.6], "range": [8.3, 7.9, 7.6], "range_without_RPBE": [0.0, 0.0, 0.0]}}}, "in_rev-vdW-DF2": {"apart": {"Al(CH3)3*": "Al to 3 Mo; C to 1 Mo; C to 2 Mo"}, "along_the_path": {"before": {"eV_against_the_top_on_the_structures_mesh": -0.04, "parting_Al1–C6_Å": 2.28, "bonded": "Al to 3 Mo; C to 1 Mo; C to 2 Mo"}, "top": {"eV_against_the_top_on_the_structures_mesh": 0.0, "parting_Al1–C6_Å": 2.58, "bonded": "Al to 3 Mo; C to 1 Mo; C to 2 Mo"}, "after": {"eV_against_the_top_on_the_structures_mesh": -0.09, "parting_Al1–C6_Å": 3.17, "bonded": "Al to 3 Mo; C to 1 Mo; C to 3 Mo; H to 1 Mo"}}, "at_the_top": {"bonds_to_the_slab_Å": {"Al1–Mo(s)": [2.72, 2.73, 2.9], "C2–Mo(s)": [2.64], "C6–Mo(s)": [2.33, 2.51]}, "own_bonds_Å": {"Al1–C2": 2.01, "Al1–C10": 1.96}, "bader_charge_e": -0.02, "bader_charges_e": {"Al1": 1.84, "C2": -0.75, "C6": -0.49, "C10": -0.71}, "work_function_eV": {"the_layer_alone": 5.21, "with_it": 4.69}, "wavenumbers_cm-1": "135i 71 91 127 137 149 168 192 236 241 273 303 349 504 522 614 625 642 650 670 689 1168 1183 1268 1308 1336 1362 1394 1399 1425 2760 2778 2803 2852 2932 2933 3004 3008 3024", "to_the_nearest_spectators_Å": ["H8–O(l) 2.55", "C2–O(l) 2.96", "H4–O(l) 2.97"], "structure_Å": "Al1 0.00 0.00 2.25; C2 0.22 1.97 2.57; H3 1.10 1.94 3.24; H4 0.45 2.84 1.90; H5 -0.67 2.28 3.13; C6 -2.57 -0.02 1.99; H7 -1.99 -0.23 2.92; H8 -3.47 -0.64 2.19; H9 -2.90 1.04 2.14; C10 0.26 -1.09 3.86; H11 -0.10 -0.59 4.77; H12 -0.25 -2.05 3.75; H13 1.33 -1.29 3.99; Mo(s) -1.65 -0.95 0.06; Mo(s) 1.05 -1.01 -0.04; Mo(s) 0.34 1.48 -0.02; Mo(s) -2.45 1.49 -0.02; O(l) -4.67 -2.61 1.12; O(l) -2.05 3.18 1.12; O(l) 3.29 3.20 1.11"}}, "notes": ["On the clean face's lowest proposed path DFT found no saddle, as it only falls towards the products, so there is no top to compare."], "doubts": ["Some of these results are doubtful; see the notes after them."], "notes_on_the_results": {"doubts": ["In rev-vdW-DF2 2 of 5 starts of Al(CH3)3* didn't stay as they were. The lowest of those became Al(CH3)2* + CH3*, 0.99 eV below the given state, which may be short-lived.", "In rev-vdW-DF2 3 of 5 starts of Al(CH3)3* on the clean face didn't stay as they were. The lowest of those became Al(CH3)* + 2 CH3*, 1.31 eV below the given state, which may be short-lived."]}, "run_times": ["a search for a fragment's layers with the learned potential PET-MAD (89 atoms): 1,288 s on 16 vCPUs (AMD EPYC).", "anneals by molecular dynamics, and relaxations with a learned potential, and not DFT (71 atoms): 128 s on one shared H100.", "relaxations with a learned potential, and not DFT (71 atoms): 1 s on one shared H100.", "rev-vdW-DF2 relaxation of a slab in our DFT code, 4 runs (71 atoms): 40 to 54 s each on 16 vCPUs (AMD EPYC).", "rev-vdW-DF2 single point on a slab in our DFT code, with a search for lower electronic states, 4 runs (71 to 84 atoms): 19 to 292 s each on 16 vCPUs (AMD EPYC).", "a search for a fragment's poses with the learned potential PET-MAD (77 atoms): 574 s on 16 vCPUs (AMD EPYC).", "a search for a step's saddles with the learned potential PET-MAD, 2 runs (77 to 84 atoms): 784 to 899 s each on 16 vCPUs (AMD EPYC, Intel Xeon).", "a search for a fragment's poses among spectators with the learned potential PET-MAD (84 atoms): 550 s on 16 vCPUs (AMD EPYC).", "rev-vdW-DF2 search for a saddle and its ends in our DFT code, with the learned potential PET-MAD choosing the steps (84 atoms): 384 s on 16 vCPUs (Intel Xeon).", "r²SCAN+rVV10 single point on a slab in our DFT code, with a search for lower electronic states, 2 runs (71 to 84 atoms): 198 to 205 s each on 16 vCPUs (AMD EPYC).", "optB88-vdW single point on a slab in our DFT code, with a search for lower electronic states, 2 runs (71 to 84 atoms): 46 to 75 s each on 16 vCPUs (AMD EPYC).", "RPBE single point on a slab in our DFT code, with a search for lower electronic states, 2 runs (71 to 84 atoms): 42 to 55 s each on 16 vCPUs (AMD EPYC).", "rev-vdW-DF2 force constants of an adsorbate by finite differences in our DFT code, 3 runs (84 atoms): 471 to 1,194 s each on 16 vCPUs (AMD EPYC, Intel Xeon)."]}